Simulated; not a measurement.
{"formula": "BaGd2CrO5", "space_group": "Immm", "property": "magnetic ground state among collinear orders", "method": {"name": "r²SCAN+U (U = 1 eV on Cr)", "program": "dft", "known_error": "On oxides and halides with a U in our tests, it told rightly whether a magnet has a net moment or is an antiferromagnet in 158 of 184, missed measured ordered moments by 0.3 μB on average, and gave an order to 10 of 11 that really have none. Its competing phases and elements may have used any of our builds. Put on one zero, their energies agreed within 0.13 meV per atom in nine of ten, but about one magnetic run in fifty ended in another state."}, "notes": ["The moments are spins alone, and a site's is that within a sphere whose radius is about 0.4 of its atom's shortest bond.", "A label such as O1 counts that element's sites, in the structure's order.", "The polarisation is averaged over about 0.1 eV.", "Moments that are too large can reverse the polarisation's sign, as they do in iron."], "caution": "Some of these results are doubtful; see the notes after them.", "values": {"magnetic_order": "ferrimagnetic", "kind_of_order_is_decided_in_this_method": false, "net_moment_μB_per_formula_unit": 11.92, "magnetisation_T": 1.11, "site_moments_μB": {"Ba": 0.07, "Gd": 6.91, "Cr": -2.26, "O1": -0.06}, "spin_polarisation_at_fermi_level_percent": 14, "list_of_orders": [{"order": "the ground state's order (spins opposed in none of the Cr–Cr pairs at 3.86 Å, none at 5.84 Å, none at 6.59 Å, none of the Gd–Gd pairs at 4.75 Å and all of the Cr–Gd pairs at 3.06 Å)", "energy_meV_per_magnetic_atom": -44}, {"order": "spins opposed in all of the Cr–Cr pairs at 3.86 Å, all at 5.84 Å, half at 6.59 Å, none of the Gd–Gd pairs at 4.75 Å and half of the Cr–Gd pairs at 3.06 Å", "energy_meV_per_magnetic_atom": -38}, {"order": "spins opposed in all of the Cr–Cr pairs at 3.86 Å, all at 5.84 Å, half at 6.59 Å, all of the Gd–Gd pairs at 4.75 Å and half of the Cr–Gd pairs at 3.06 Å", "energy_meV_per_magnetic_atom": -37}, {"order": "parallel spins", "energy_meV_per_magnetic_atom": 0}]}, "structure": {"cell": {"a": 3.843, "b": 5.848, "c": 11.147}, "sites": [["Ba", "2a", 0, 0, 0], ["Gd", "4j", 0.5, 0, 0.2881], ["Cr", "2c", 0.5, 0.5, 0], ["O", "2d", 0.5, 0, 0.5], ["O", "8l", 0, 0.2298, 0.3627]], "relaxed_in": "r²SCAN+U (U = 1 eV on Cr)", "starting_structure": "a guess, made by putting other elements into a structure that a learned potential had relaxed, and scaling its cell"}, "ground_state": {"method": "r²SCAN+U", "program": "dft", "energy_above_hull_meV_per_atom": 102}, "notes_on_the_results": {"notes": ["A second start reached a lower form with another magnetic state, so the kind of order isn't decided.", "By their coarse meshes of k-points, the list's energies can be several meV off.", "Started from a learned potential's guess instead, DFT relaxes the crystal into another form, with space group Immm and 14.51 Å³ per atom, which is 16 meV per atom lower, and which the energy above the hull doesn't count. That form is antiferromagnetic, with moments of up to 6.85 μB within atomic spheres.", "The lowest calculated mixture of competing phases rests on the fitted energy of Cr, with which that metal's compounds are usually off by 0.1 eV for each of its atoms, and seldom by over 0.3. Alloys and other metal-rich compounds of Cr are left out in r²SCAN+U, and one of them might lower the mixture.", "Spins are opposed in all of the Cr–Gd pairs at 3.04 Å and in none of the Gd–Gd pairs at 3.60 Å. The pairs of Cr spins that O bridges at over 140° are Cr–O–Cr at 3.84 Å (180°).", "This is the lowest state found from 11 collinear starts. The list's distances and energies, per Gd or Cr atom, are from rougher runs with fewer k-points, on the structure relaxed from parallel spins. With the two compared states relaxed and with the full k-points, this state lies 47 meV per Gd or Cr atom below parallel spins. The list leaves out further states, from −35 up.", "The electrons with a U may settle in several states, and this is the lowest that a search found in this cell.", "It isn't a half-metal: the minority spin has a gap of 2.17 eV, but the Fermi level lies 0.19 eV above it.", "The crystal comes out as a metal with its U, which suits insulators: a U favours moments, and an order of charges or orbitals that would open a gap can be missed."]}}